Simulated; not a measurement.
{"formula": "ScPO4", "space_group": "I4_1/amd", "property": "the optical frequencies, with the atoms that move in each", "method": {"name": "lattice dynamics at Γ, starting from the crystal as relaxed in LDA", "program": "our DFT code", "run_in": "LDA", "as_run": ["Our DFT code calculated the vibrations at Γ by perturbation theory in LDA, for the relaxed crystal."], "in_general": "The harmonic frequencies at the zone centre of the primitive cell are calculated in the ground state's own method and magnetic order, for a metal or an insulator. They leave out the longitudinal shift, anharmonicity and the rest of the zone, so they can't show that a crystal is stable. Against 15 or more crystals' measurements, r²SCAN's and HSE06's highest frequency was typically 2 or 3% off, more if soft. Our DFT code gives the force constants, or VASP the forces on displaced atoms, from which our own scripts take them. The scripts impose the crystal's symmetry and the acoustic sum rule, and find the modes."}, "notes": ["Our DFT code calculated the vibrations at Γ by perturbation theory in LDA, for the relaxed crystal."], "structure": {"origin_choice": 2, "cell": {"a": 6.503, "c": 5.736}, "sites": [["Sc", "4a", 0, 0.75, 0.125], ["P", "4b", 0, 0.25, 0.375], ["O", "16h", 0, 0.0682, 0.2047]], "relaxed_in": "LDA", "starting_structure": "a measured one from the Crystallography Open Database"}, "values": {"lowest_optical_vibration_at_Γ_in_cm⁻¹": 112, "highest_vibration_at_Γ_without_the_longitudinal_shift_in_cm⁻¹": 1087}, "notes_on_the_results": {"notes": ["Optical vibrations at Γ in cm⁻¹, each with the element that has the largest share of its kinetic energy: 112 (100% O), 179 (×2, 86% O), 233 (×2, 48% Sc), 252 (82% Sc), 253 (100% O), 289 (×2, 58% Sc), 306 (100% O), 338 (59% Sc), 345 (×2, 46% O), 351 (60% O), 357 (×2, 90% O), 414 (100% O), 461 (100% O), 485 (×2, 66% O), 553 (100% O), 571 (×2, 73% O), 631 (57% O), 648 (69% O), 990 (×2, 60% O), 998 (100% O), 1019 (100% O), 1035 (×2, 61% O), 1077 (57% O), 1087 (63% O). In a polar crystal these are the transverse frequencies.", "Each element's frequency in cm⁻¹, if one of its atoms moved in every primitive cell, all in step, with the other atoms held, as a root mean square over sites and directions: Sc 293, P 728 and O 602. The root mean square of all the frequencies at Γ, with the three acoustic ones as zero, is 587 cm⁻¹."]}, "run_times": {"this_calculation": ["Our DFT code, LDA DFPT Γ-point phonons with their ground state (12 atoms, 72 k-points): 11 s on 4 vCPUs (AMD EPYC)."]}}